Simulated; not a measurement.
{"property": "core-level binding energies and their shifts (XPS)", "surface": "bare monoclinic HfO₂(-111)", "species": "Ru(EtCp)2 (bis(ethylcyclopentadienyl)ruthenium), adsorbed whole. 1 of its C is bonded to 1 Hf of the surface.", "structure_from": "r²SCAN+rVV10 in our DFT code relaxed it, after a search with a learned potential. It's the lowest structure found in which the adsorbate stays whole, and its reactions, which may lead lower, weren't searched for. In that functional it lies at -1.26 eV from the clean slab and the free adsorbate.", "series": ["Core levels after adsorption of compounds of Ru on bare monoclinic HfO₂(-111), changing the ligands", "Core levels after adsorption of Ru(EtCp)2 on bare oxides, changing the oxide", "Core levels after adsorption of Ru(EtCp)2 on monoclinic HfO₂(-111), changing how the surface is ended"], "slab": "The slab was cut from the bulk crystal, with 3 trilayers, of which the lowest is held. Its back is bare and relaxed. Here its cell has 72 O, 36 Hf, Ru, 14 C and 18 H in all, on 1.31 nm², which makes 0.76 of the added species per nm².", "definition": "A binding energy is the energy that takes one electron out of that atom's core shell, with the other electrons relaxed and the nuclei held, as in the main line of an X-ray photoelectron spectrum (XPS). It counts from the clean face's vacuum level, with the substrate's own lines held where they are on the clean face, as spectra are aligned in practice. A measured spectrum counts from the sample's Fermi level, and so lies several eV lower, so it's the distances between the lines here, the substrate's included, that compare with one. A shift is this line less the other, so that a positive one is a higher binding energy. Its initial-state part is the change in the depth of the shell's Kohn–Sham level without a hole, and its final-state part is the rest, which is negative where the hole is better screened. Satellites, multiplets and vibrations are left out.", "method": "Plane-wave PAW DFT in VASP 6.6.1, in r²SCAN, HSE06 and PBEsol, all on that one structure, with a cutoff of 450 eV, real-space projectors, Gaussian smearing of 0.05 eV, the Γ point, and the Coulomb kernel cut off across the vacuum. The PAW files are O, Hf_sv_GW, Ru, C and H. Each energy is the difference of two self-consistent total energies, with and without the hole (ΔSCF). The hole is spherical and has no spin, and the rest of the core is frozen. The runs have no spin. The electron leaves the slab. Our own classical correction turns the thin slab, with a hole in every cell, into a thick solid with one hole. It treats the hole as a charge in a layered dielectric (after Komsa and Pasquarello, Phys. Rev. Lett. 110, 095505, 2013), whose permittivity is the slab's own answer to a field in r²SCAN. With a hole the bands' fillings are held, with few or no empty bands, so VASP's warnings of too few bands and of their order are expected. The energy is minimised until a step gains under 3 meV, or for at most 16 steps (twice, if those still gain over 30), in PBEsol from the ground state's orbitals, and then in each other functional from the last one's. That aims at the state which grows out of the ground state, though where the hole pulls an empty level down, electrons can drift into it. Charges are Bader's, from critic2, and count the hole's own. They're only a rough guide to a shift, since a hole makes its atom's basin swell, and the border between two atoms of one element moves easily. So a species' gain of Bader electrons overstates what the hole draws from the slab, most of all where its atom is bonded to the surface. A bond here is a distance within about 0.4 Å of the sum of two covalent radii.", "scale": "The calculation gives only differences, so each functional is made to match one measured line of each element, which no shift depends on: Ru 3d5/2 at 280 eV from the Fermi level in ruthenium (as given by the X-Ray Data Booklet), with HSE06 made to match r²SCAN on RuCp2 gas instead; C 1s at 290.84 eV in CH4 gas (as given by Wang and Chong, 2025); Hf 4f7/2 at 14.2 eV from the Fermi level in hafnium (as given by the X-Ray Data Booklet), with HSE06 made to match r²SCAN on HfCl4 gas instead; O 1s at 539.9 eV in H2O gas (as given by Ozaki et al., 2016). ", "known_errors": "Our lab check was on OH, water and small molecules on oxides, half of them on TiO₂. r²SCAN missed 14 measured shifts between two lines of one element in one sample by 0.30 eV on average, or 11% of their mean size (HSE06 by 0.31 eV and PBEsol by 0.29 eV), and by 1.1 at most, and had the right sign in 14 of the 14 of 0.2 eV or more. It missed 4 distances between lines of unlike elements by 0.34 eV on average, or 0.16% (HSE06 by 0.26 eV and PBEsol by 0.53 eV), and by 0.5 at most. That met our own marks. It had no case like this one, with such a species on this sort of substrate, so these values' errors may be larger. A transition metal's own line in a compound is less sure: r²SCAN missed 6 measured shifts of Ti, Cr, Fe and Co between gases by 0.45 eV on average, or 18% (HSE06 by 0.30 eV). The scale of Ru and Hf is set in a metallic crystal, and carries over to other materials less well. On such scales r²SCAN's binding energies of gases were off from measurements by -0.1 to +0.1 eV for Sn, -1.2 to -0.3 eV for Ti, -1.1 to -0.3 eV for Cr, +0.3 to +0.4 eV for Fe and +0.2 to +0.9 eV for Co (at most 0.3%), and no other element was tested. A distance between such a line and another element's has that error too, and shifts between like compounds should be surer. On the molecules by which we chose the PAW files, r²SCAN's shifts differed on average from those of all-electron PySCF, whose whole core relaxes, by 0.34 eV for Ru (5%; 3 molecules; 0.07 eV in the final-state part alone), 0.05 eV for C (1%; 10 molecules; 0.03 eV in the final-state part alone), 0.04 eV for Hf (2%; 3 molecules; 0.25 eV in the final-state part alone) and 0.03 eV for O (2%; 8 molecules; 0.05 eV in the final-state part alone). In tests on a few insulators and semiconductors, a line moved by 0.03 eV on average and 0.16 at most with the holes twice as far apart, at the same coverage (21 holes, in PBEsol); by 0.03 eV on average and 0.10 at most with a thicker slab (9 holes, in PBEsol); by 0.01 eV on average and 0.08 at most with a finer k-mesh (15 holes, in PBEsol); by 0.03 eV on average and 0.13 at most with a cutoff of 600 eV and exact projectors (9 holes, in r²SCAN). Between our thin slabs of one compound, the distance of the substrate's own lines from each other varies by up to about 0.4 eV (0.7 in SrTiO₃). No shift of a surface species from a free molecule was checked against measurements, and such a one also has the error of the face's vacuum level. The lines are for this coverage, and include the field of the species in the other cells. In three PBEsol tests outside metals, a quarter of the coverage moved a line by 0.14 to 0.37 eV, or 14 to 27% of the species' change to the vacuum level. A line also depends on its structure: bonds 0.02 Å shorter moved one molecule's Hf 4f by 0.22 eV.", "substrate": {"about": "Its own lines are of a hole on one atom near the clean slab's middle, which is only 4 Å under its outermost atoms, moved by their initial-state shifts to the mean of that element's atoms there.", "binding_energy_eV": {"Hf 4f7/2": {"r²SCAN": 21.57, "HSE06": 21.54, "PBEsol": 21.24}, "O 1s": {"r²SCAN": 535.48, "HSE06": 535.48, "PBEsol": 535.65}}, "standard_deviation_of_those_atoms'_levels_in_r²SCAN_eV": {"Hf": 0.1, "O": 0.33}, "electronic_permittivity_in_the_slab's_middle_in_r²SCAN": 4.6, "change_of_the_vacuum_level_from_the_clean_face's_in_r²SCAN_eV": -0.74}, "lines": [{"line": "Ru 3d5/2", "atom": "Ru1", "which_is": "Ru in Ru(EtCp)2, bonded to 10 C", "atoms_like_it_with_itself": 1, "bond_lengths_ang": {"C": "2.14 to 2.21"}, "height_over_the_clean_face's_outermost_heavy_atom_ang": 3.5, "binding_energy_eV": {"r²SCAN": 285.62, "HSE06": 285.62, "PBEsol": 285.5}, "shifts": [{"from": "free Ru(EtCp)2's Ru bonded to 10 C", "eV": {"r²SCAN": 0.14, "HSE06": 0.13, "PBEsol": 0.07}, "initial-state_part_in_r²SCAN_eV": 1.07, "final-state_part_in_r²SCAN_eV": -0.93}], "in_r²SCAN": {"bader_charge_without_and_with_the_hole_e": [0.59, 0.36], "species'_gain_of_bader_electrons_with_the_hole": 0.1, "correction_for_the_hole's_images_already_included_eV": 2.95}}, {"line": "C 1s", "atom": "C2", "which_is": "C in Ru(EtCp)2, bonded to H, 2 C and Ru, and to Hf of the surface", "atoms_like_it_with_itself": 1, "bond_lengths_ang": {"H": [1.09], "C": [1.44, 1.45], "Ru": [2.14], "surface Hf": [2.91]}, "height_over_the_clean_face's_outermost_heavy_atom_ang": 1.4, "binding_energy_eV": {"r²SCAN": 289.74, "HSE06": 289.83, "PBEsol": 289.82}, "shifts": [{"from": "free Ru(EtCp)2's C bonded to H, 2 C and Ru (the one at 289.77 eV in r²SCAN, 1.43, 1.43 and 2.18 Å from its heavy neighbours)", "eV": {"r²SCAN": -0.03, "HSE06": -0.03, "PBEsol": -0.08}, "initial-state_part_in_r²SCAN_eV": 1.04, "final-state_part_in_r²SCAN_eV": -1.07}], "in_r²SCAN": {"bader_charge_without_and_with_the_hole_e": [-0.22, -1.26], "species'_gain_of_bader_electrons_with_the_hole": 0.11, "correction_for_the_hole's_images_already_included_eV": 2.85}}, {"line": "C 1s", "atom": "C3", "which_is": "C in Ru(EtCp)2, bonded to H, 2 C and Ru", "atoms_like_it_with_itself": 7, "bond_lengths_ang": {"H": [1.08], "C": [1.43, 1.43], "Ru": [2.18]}, "height_over_the_clean_face's_outermost_heavy_atom_ang": 5.6, "binding_energy_eV": {"r²SCAN": 290.02, "HSE06": 290.09, "PBEsol": 290.08}, "shifts": [{"from": "free Ru(EtCp)2's C bonded to H, 2 C and Ru (the mean of 7 such atoms, at 289.82 eV in r²SCAN, which lie from 289.76 to 289.88)", "eV": {"r²SCAN": 0.19, "HSE06": 0.18, "PBEsol": 0.13}, "initial-state_part_in_r²SCAN_eV": 1.01, "final-state_part_in_r²SCAN_eV": -0.82}], "in_r²SCAN": {"bader_charge_without_and_with_the_hole_e": [-0.14, -1.23], "species'_gain_of_bader_electrons_with_the_hole": 0.1, "range_of_the_like_atoms'_initial-state_shifts_from_this_one_eV": [-0.05, 0.22], "correction_for_the_hole's_images_already_included_eV": 3.06}}, {"line": "C 1s", "atom": "C4", "which_is": "C in Ru(EtCp)2, bonded to 3 C and Ru", "atoms_like_it_with_itself": 2, "bond_lengths_ang": {"C": [1.43, 1.43, 1.5], "Ru": [2.17]}, "height_over_the_clean_face's_outermost_heavy_atom_ang": 4.3, "binding_energy_eV": {"r²SCAN": 290.15, "HSE06": 290.24, "PBEsol": 290.26}, "shifts": [{"from": "free Ru(EtCp)2's C bonded to 3 C and Ru", "eV": {"r²SCAN": 0.2, "HSE06": 0.18, "PBEsol": 0.14}, "initial-state_part_in_r²SCAN_eV": 1.02, "final-state_part_in_r²SCAN_eV": -0.82}], "in_r²SCAN": {"bader_charge_without_and_with_the_hole_e": [-0.07, -1.17], "species'_gain_of_bader_electrons_with_the_hole": 0.09, "correction_for_the_hole's_images_already_included_eV": 2.99}}, {"line": "C 1s", "atom": "C5", "which_is": "C in Ru(EtCp)2, bonded to 2 H and 2 C", "atoms_like_it_with_itself": 2, "bond_lengths_ang": {"H": [1.09, 1.1], "C": [1.5, 1.52]}, "height_over_the_clean_face's_outermost_heavy_atom_ang": 3.6, "binding_energy_eV": {"r²SCAN": 290.42, "HSE06": 290.44, "PBEsol": 290.41}, "shifts": [{"from": "free Ru(EtCp)2's C bonded to 2 H and 2 C", "eV": {"r²SCAN": -0.01, "HSE06": -0.03, "PBEsol": -0.07}, "initial-state_part_in_r²SCAN_eV": 0.82, "final-state_part_in_r²SCAN_eV": -0.83}], "in_r²SCAN": {"bader_charge_without_and_with_the_hole_e": [0.09, -1.07], "species'_gain_of_bader_electrons_with_the_hole": 0.08, "range_of_the_like_atoms'_initial-state_shifts_from_this_one_eV": [0.0, 0.24], "correction_for_the_hole's_images_already_included_eV": 2.95}}, {"line": "C 1s", "atom": "C6", "which_is": "C in Ru(EtCp)2, bonded to 3 H and C", "atoms_like_it_with_itself": 2, "bond_lengths_ang": {"H": [1.09, 1.09, 1.09], "C": [1.52]}, "height_over_the_clean_face's_outermost_heavy_atom_ang": 3.4, "binding_energy_eV": {"r²SCAN": 290.32, "HSE06": 290.34, "PBEsol": 290.28}, "shifts": [{"from": "free Ru(EtCp)2's C bonded to 3 H and C", "eV": {"r²SCAN": 0.05, "HSE06": 0.05, "PBEsol": -0.01}, "initial-state_part_in_r²SCAN_eV": 0.89, "final-state_part_in_r²SCAN_eV": -0.84}], "in_r²SCAN": {"bader_charge_without_and_with_the_hole_e": [0.01, -1.1], "species'_gain_of_bader_electrons_with_the_hole": 0.08, "correction_for_the_hole's_images_already_included_eV": 2.95}}, {"line": "Hf 4f7/2", "atom": "Hf7", "which_is": "surface Hf bonded to 6 O, and to C of the species", "atoms_like_it_with_itself": 1, "bond_lengths_ang": {"O": [2.07, 2.11, 2.11, 2.12, 2.13, 2.15], "species C": [2.91]}, "height_over_the_clean_face's_outermost_heavy_atom_ang": -1.4, "binding_energy_eV": {"r²SCAN": 21.62, "HSE06": 21.64, "PBEsol": 21.28}, "shifts": [{"from": "the substrate's own line", "eV": {"r²SCAN": 0.05, "HSE06": 0.11, "PBEsol": 0.04}, "initial-state_part_in_r²SCAN_eV": 0.12, "final-state_part_in_r²SCAN_eV": -0.07}], "in_r²SCAN": {"bader_charge_without_and_with_the_hole_e": [2.62, 2.72], "correction_for_the_hole's_images_already_included_eV": 2.52}}], "agreement_of_the_functionals": {"shifts_whose_sign_they_agree_on": 2, "shifts_whose_sign_they_disagree_on": 0, "other_shifts_within_0.1_eV_of_zero_in_one_or_more": 5, "their_mean_span": "0.06 eV, where the shifts are nearly zero"}, "clean_face's_top_atoms'_binding_energies_in_r²SCAN_eV": ["Hf bonded to 6 O, 1.4 Å deep: 21.67", "Hf bonded to 7 O, 1.4 Å deep: 21.33"], "structure": {"about": "In Å, with z along the outward normal. The atoms with lines are numbered, and the rest of the species and the slab's nearest atoms follow.", "cell_ang": [[11.87, 0.0, 0.0], [-4.945, 11.033, 0.0], [0.0, 0.0, 25.0]], "atoms": ["Ru1 0.00 0.00 0.00", "C2 0.23 -0.61 -2.04", "C3 0.11 -0.29 2.16", "C4 -1.61 -1.16 0.86", "C5 -2.47 -2.14 0.11", "C6 3.22 -2.01 -0.07", "Hf7 0.12 0.13 -4.85", "C 1.86 0.65 -0.99", "C 1.52 -0.67 -1.41", "C 2.41 -1.87 -1.36", "C -0.21 0.77 -2.00", "C 0.81 1.54 -1.35", "H 2.78 0.94 -0.50", "H 1.82 -2.77 -1.55", "H 3.15 -1.76 -2.18", "H 3.87 -1.15 0.08", "H 3.84 -2.90 -0.11", "H 2.54 -2.09 0.78", "H -0.33 -1.46 -2.44", "H -1.16 1.16 -2.32", "H 0.77 2.61 -1.18", "C -1.87 0.23 1.09", "C -3.31 -1.51 -1.00", "C -0.39 -1.48 1.54", "C -0.81 0.76 1.88", "H -2.71 0.79 0.71", "H -1.82 -2.91 -0.33", "H -3.13 -2.65 0.82", "H -2.67 -0.97 -1.70", "H -4.04 -0.80 -0.62", "H -3.86 -2.29 -1.53", "H 0.08 -2.45 1.56", "H 1.02 -0.21 2.74", "H -0.72 1.79 2.21", "O -1.83 -0.40 -4.42", "O 1.31 1.71 -5.59", "O 0.51 -1.87 -5.37", "O -0.28 0.04 -6.93", "O 2.09 -0.29 -4.17", "O -1.06 1.93 -4.71", "O -1.55 -2.95 -3.44", "Hf 2.58 -2.34 -4.61", "O 1.37 -3.88 -3.90", "O -4.25 -0.18 -3.90", "O 4.60 -1.77 -4.61", "Hf -3.09 -2.08 -4.35", "O -4.30 -3.96 -3.98", "Hf -3.05 1.35 -4.65", "O 2.03 3.50 -3.90", "O 4.70 0.72 -3.45", "O 3.82 -4.08 -4.35", "O -0.92 4.37 -3.45", "Hf 0.86 -1.79 -7.47", "Hf 1.03 1.65 -7.72", "Hf -0.48 -3.78 -4.89", "Hf 3.19 1.60 -4.36", "Hf 0.18 3.58 -4.89", "O 2.14 -0.21 -7.63"]}, "run_times": ["the ground state of a slab in VASP, in PBEsol and then r²SCAN and then HSE06, with its answer to a field (141 atoms): 4,389 s on 16 vCPUs (AMD EPYC).", "a core hole of a slab in VASP, in PBEsol and then r²SCAN and then HSE06, 7 runs (141 atoms): 2,155 to 3,645 s each on 16 vCPUs (AMD EPYC, Intel Xeon)."]}